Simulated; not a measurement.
{"formula": "K2Ag2BaCl6", "space_group": "C2/m", "property": "relaxed structure and formation energy", "method": {"name": "r²SCAN+rVV10", "program": "dft"}, "notes": ["A learned potential took the relaxation's first steps, and DFT finished it. No distortion of lower symmetry was looked for, except any that an order of spins or orbitals brings, so the crystal may be unstable against one.", "The hull is built from a list of measured and predicted phases of these elements, in the same method. Most of those were relaxed by a learned potential and then loosely by DFT, which in a few left the potential's cell as it was.", "In our tests the cohesive energies of 22 transition metals missed by 0.4 eV per atom on average, and a compound carries its elements' errors in proportion.", "A label such as Cl1 counts that element's sites, in the structure's order.", "The formation energy is relative to bcc K, fcc Ag, bcc Ba and Cl₂ molecules.", "Our list of phases has no other structure of this formula, so none was compared.", "r²SCAN+rVV10 puts Cu's and Ag's filled d levels too high, so such a compound's gap is typically 1 to 2 eV too narrow, and can close."], "structure": {"cell": {"a": 13.703, "b": 7.574, "c": 7.274, "beta": 115.84}, "sites": [["K", "4i", 0.2395, 0, 0.6669], ["Ag", "4i", 0.4335, 0, 0.2892], ["Ba", "2a", 0, 0, 0], ["Cl", "4i", 0.237, 0, 0.0862], ["Cl", "8j", 0.0793, 0.2621, 0.3496]], "relaxed_in": "r²SCAN+rVV10", "before_relaxation": {"source": "a calculated one from the Alexandria database", "space_group": "C2/m", "cell": {"a": 13.569, "b": 7.927, "c": 7.793, "beta": 117.34}, "sites": [["K", "4i", 0.2353, 0, 0.6645], ["Ag", "4i", 0.4442, 0, 0.2847], ["Ba", "2a", 0, 0, 0], ["Cl", "4i", 0.2416, 0, 0.0693], ["Cl", "8j", 0.0789, 0.2546, 0.3366]]}}, "values": {"formation_energy_eV_per_atom": -1.796, "energy_above_hull_meV_per_atom": 107, "cohesive_energy_eV_per_atom": 3.46, "band_gap_eV": 3.44, "gap_is_direct": false, "least_direct_gap_eV": 3.53, "density_g_per_cm3": 3.15, "volume_Å3_per_atom": 30.89, "magnetic_order": "none", "dimensions_of_bonding": 3, "is_polar": false, "nearest_neighbours_Å": {"Ag–Cl": 2.44, "Ba–Cl": 3.03, "K–Cl": 3.06}, "neighbours": {"K": "5 Cl (1 at 3.06 and 4 at 3.11 Å) [distorted KCl₅ square pyramid]", "Ag": "5 Cl (1 at 2.44, 2 at 2.58 and 2 at 3.25 Å) and 1 Ag at 2.80 Å", "Ba": "6 Cl at 3.03 Å [BaCl₆ octahedron, angles 82 to 98°]", "Cl1": "1 Ag at 2.44 Å, 1 Ba at 3.03 Å and 1 K at 3.06 Å", "Cl2": "2 Ag at 2.58 and 3.25 Å, 1 Ba at 3.03 Å and 2 K at 3.11 Å"}, "lowest_mixture_of_other_formulas": [{"formula": "AgCl", "space_group": "Fm-3m", "share_of_atoms": 0.364, "formation_energy_eV_per_atom": -0.673, "structure_is_from": "the Materials Project"}, {"formula": "KCl", "space_group": "Fm-3m", "share_of_atoms": 0.364, "formation_energy_eV_per_atom": -2.288, "structure_is_from": "the Materials Project"}, {"formula": "BaCl2", "space_group": "Pnma", "share_of_atoms": 0.273, "formation_energy_eV_per_atom": -3.03, "structure_is_from": "the Materials Project"}], "energy_above_that_mixture_meV_per_atom": 107}, "notes_on_the_results": {"notes": ["Through its 5 Cl, Ag shares a face with 1 Ag, and corners with 5 Ba. Through its 6 Cl, Ba shares corners with 10 Ag. That count leaves out K.", "No moments survive from a start with parallel spins.", "The band gap is indirect, from the zone-boundary point k = (0, 0, 0.5) to Γ. The least direct gap lies at Γ. Here k is in the reciprocal axes of the conventional cell."], "on_the_method": {"known_error": "On compounds with a large volume per atom in our tests, it missed measured formation enthalpies by 0.06 eV per atom and volumes by 1.7% on average. Its competing phases and elements may have used any of our builds. Put on one zero, their energies agreed within 0.13 meV per atom in nine of ten, but about one magnetic run in fifty ended in another state."}}, "run_times": {"relaxation_and_ground_state": ["The learned potential PET-MAD, first guess at the structure, which DFT may not use (11 atoms): 17 s on 4 vCPUs (AMD EPYC).", "r²SCAN+rVV10 single point (11 atoms, 3×3×3 k-mesh, spin-polarised): 24 s on 4 vCPUs (Intel Xeon).", "r²SCAN+rVV10 single point (11 atoms, 120 k-points): 11 s on 16 vCPUs (Intel Xeon).", "r²SCAN+rVV10 relaxation (11 atoms, 3×3×3 k-mesh, 6 steps): 7 s on 16 vCPUs (Intel Xeon).", "r²SCAN+rVV10 single point with band energies (11 atoms, 30 k-points, bands at 81 k-points): 11 s on 16 vCPUs (Intel Xeon).", "r²SCAN+rVV10 single point with band energies (11 atoms, 30 k-points, bands at 20 k-points): 19 s on 4 vCPUs (Intel Xeon).", "Together these used 12 vCPU-minutes."]}}